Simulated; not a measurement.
{"formula": "Cr3Rh", "space_group": "Pm-3n", "property": "magnetic ordering temperature, exchange couplings and magnons", "method": {"name": "r²SCAN linear response, with a classical Monte Carlo", "program": "The DFT code and UppASD 6.0.2"}, "notes": ["The spins are turned slightly, with all the electrons free to relax, and the energy is mapped on E = −Σ J e·e over pairs of unit vectors, so a positive J favours parallel spins.", "The response is on a k-mesh of 864 points, with 92 empty bands and a smearing of 0.1 eV.", "The model leaves out anisotropy, which can hold a collinear order against a small gain.", "The Curie–Weiss temperature is much rougher than an ordering temperature, and can have the wrong sign where couplings compete.", "A coupling's neighbours are the number of such pairs that an atom of its first site has, on average.", "The remaining notes are on the crystal's structure and ground state.", "r²SCAN puts the magnetic metals Cr, Fe and Co too low in energy beside many of their compounds, so one that has been made can seem unstable, most of all where that element is among its competing phases.", "r²SCAN can give a metal moments that are too large, or that the real one lacks, and can choose the wrong order."], "caution": "Some of these results are doubtful; see the notes after them.", "structure": {"cell": {"a": 4.747}, "sites": [["Cr", "6c", 0.25, 0, 0.5], ["Rh", "2a", 0, 0, 0]], "relaxed_in": "r²SCAN", "starting_structure": "a calculated one from the Materials Project"}, "values": {"neel_temperature_K": null, "mean_field_temperature_K": null, "curie_weiss_temperature_K": -3380, "model_keeps_the_order": false, "magnon_bandwidth_meV": null, "mean_spins_with_what_they_induce_μB": {"Cr": 2.66}, "chief_couplings": [{"pair": "Cr–Cr", "distance_Å": 2.37, "neighbours": 2, "spins": "opposed", "J_meV": -178.9}, {"pair": "Cr–Cr", "distance_Å": 2.91, "neighbours": 4, "spins": "opposed", "J_meV": -46.9}, {"pair": "Cr–Cr", "distance_Å": 2.91, "neighbours": 4, "spins": "parallel", "J_meV": -27.4}, {"pair": "Cr–Cr", "distance_Å": 4.44, "neighbours": 8, "spins": "half opposed", "J_meV": -20.3}, {"pair": "Cr–Cr", "distance_Å": 4.44, "neighbours": 8, "spins": "half opposed", "J_meV": -12.5}, {"pair": "Cr–Cr", "distance_Å": 4.75, "neighbours": 4, "spins": "parallel", "J_meV": -15.7}, {"pair": "Cr–Cr", "distance_Å": 4.75, "neighbours": 2, "spins": "parallel", "J_meV": 12.8}, {"pair": "Cr–Cr", "distance_Å": 5.31, "neighbours": 4, "spins": "opposed", "J_meV": 14.1}, {"pair": "Cr–Cr", "distance_Å": 5.31, "neighbours": 4, "spins": "opposed", "J_meV": -1.2}, {"pair": "Cr–Cr", "distance_Å": 5.57, "neighbours": 2, "spins": "parallel", "J_meV": -4.4}, {"pair": "Cr–Cr", "distance_Å": 5.57, "neighbours": 4, "spins": "opposed", "J_meV": -1.6}, {"pair": "Cr–Cr", "distance_Å": 5.57, "neighbours": 2, "spins": "parallel", "J_meV": 1.2}]}, "ground_state": {"method": "r²SCAN", "program": "dft", "energy_above_hull_meV_per_atom": 142, "magnetic_order": "antiferromagnetic"}, "notes_on_the_results": {"notes": ["With all its spins parallel, the crystal lies 283 meV per spin above this order in r²SCAN, which is far less than in the model. So its spins don't follow the model, and none of these values can be relied on.", "In this calculation it is a metal.", "All of one atom's couplings add up to: Cr +342 meV. In such a sum each counts as positive where it favours this order. The model fades them out between 7 and 14 Å, and each sum is of the faded ones, though the chief couplings are given whole. Pairs that the crystal's symmetry relates have different couplings in this order, which no Heisenberg model would give. The order also strains the cell, so the pairs' lengths differ from those listed by up to 0.06 Å. The couplings are therefore averaged for all but the magnons, and then add up to: Cr +271 meV. In the model, parallel spins lie 572 meV per spin above this order, with the structure held.", "Cooled in UppASD, the model ends in a spiral or canted state, 110 meV per spin below this order. That gain is 45.9% of the cooled state's energy. In that state the Cr–Cr pairs at 2.91 Å that are opposed in this order have a mean cosine of 0.00, and the Cr–Cr pairs at 2.91 Å that are parallel in this order have a mean cosine of 0.00.", "In a classical Monte Carlo (UppASD) the cooled state orders at 1100 K, against 1940 K in mean field. Since that state isn't the collinear order that was calculated, neither of its temperatures is given as a value. Couplings from small turns may not hold so far from the calculated order, so they suggest only that turning some spins would lower it.", "The remaining notes are on the crystal's structure and ground state.", "In its magnetic order, a distortion strains the crystal by up to 1.1%, which is averaged out in the structure that is given."]}, "run_times": {"this_property": ["r²SCAN single point (8 atoms, 128 k-points, spin-polarised, light settings): 20 s on 4 vCPUs (AMD EPYC).", "r²SCAN single point with exchange couplings (8 atoms, 864 k-points, spin-polarised): 47 min on 16 vCPUs (Intel Xeon).", "UppASD, classical Heisenberg Monte Carlo temperature scan with the model's ground state (6 spins and 1,962 couplings per cell, supercells of some thousands of spins): 62 s on 16 vCPUs (Intel Xeon).", "Together these used 13 vCPU-hours."]}}